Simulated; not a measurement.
{"material": "amorphous SiO₂", "defect": "interstitial Br", "method": "These results are calculated by density functional theory, in the hybrid HSE06 unless a key names another functional. The film is modelled by 6 periodic cells, with no surface, which were chosen from 12 for a low energy, a wide gap and few dangling bonds. First the learned potential PET-MAD-S 1.6 quenched them from the melt at about 80 K/ps, with springs to keep hot anions from pairing. r²SCAN then aged each by keeping whichever of over 100 local disturbances lowered it, and r²SCAN+rVV10 relaxed it to zero stress. Plain r²SCAN then relaxed its atoms once more. Each site is a random hollow of a cell. The film only relaxes about the defect, and isn't melted or annealed with it, so an impurity that was there during growth may be bonded otherwise. The search can move the defect by a bond or more, and to another place at each charge. Our plane-wave PAW DFT code relaxed each charge at fixed volume and spin, first in r²SCAN (500 eV) from distorted starts and from the neighbouring charges' structures, and then in HSE06 (450 eV) from the best of those, at the k-point (¼, ¼, ¼), with Γ too for the band edges. Spin–orbit coupling and zero-point motion are left out. Charged cells have Kumagai and Oba's correction, and vertical levels that of Gake et al., both in our own code, with the film's dielectric constants from perturbation theory in r²SCAN, at Γ in one to three of its cells.", "known_error": "In our tests, mostly on vacancies, H and main-group guests in oxides and nitrides, a site's thermodynamic level in HSE06 moved by 0.05 eV in VASP at the same structures (root mean square), by 0.2 in a cell four times as large, and by 0.2 with 60% more starts, which moved a mean of six sites by 0.1. Most hardly moved, and a few by 1 eV or more. Those starts moved HSE06's vertical levels by 0.4 eV, and formation energies in both HSE06 and r²SCAN by 0.2, apart from two sites in Si₃N₄. Where we compared them, HSE06's gaps of such cells lay from about 1.5 eV under measured ones (SiO₂ and AlN) to about 1 over (Nb₂O₅), so whether a level near an edge is in a real film's gap isn't settled.", "check_against_measurements": "In HSE06, eleven vertical levels in amorphous oxides were 0.9 eV from measured absorption, photoemission and detrapping energies (root mean square), which misses our bar of 0.6, though an absorption also has the attraction that these leave out. The error in a change was 1.2 eV, against 2.1 for predicting none. HSE06's thermodynamic levels in two silicate glasses failed against redox potentials in melts: under 80% of pairs were in order, and changes were worse than predicting none. A melt compensates each charge and these cells don't, and the errors follow the defect's charge, by about 1 eV for each unit.", "warnings": ["Some of these results are doubtful; see the notes after them."], "definitions": "A level is the Fermi level at which two relaxed charges are equal in energy, whatever barrier lies between them. A vertical level keeps the atoms of its first charge, and has no attraction between electron and hole. Each method's edges are its own highest filled and lowest empty levels of the same cell with nothing added. They can be tail states, and they and the film's own traps can lie on the miscoordinated atoms that a fast quench leaves. U is the level at which a charge gains an electron less that at which it loses one. It is given only at sites where every carrier is on or beside the defect, so its mean needn't be the difference of the mean levels. A carrier counts as spread if under about half of it lies in a sphere of 15 atoms' volume. So small a cell can't hold a shallow, hydrogen-like state. A state with no unpaired electron is spin-restricted. Each method has its own state of each charge, which is the lowest that it found, except that one with a spread carrier has to be 0.7 eV lower to count, and one with a carrier trapped elsewhere 0.5 eV. Charges that weren't tried can be lower, as the film itself can trap further carriers. A bond is any contact within 0.45 Å of the covalent radii's sum that no third atom bridges at over 80°. Formation energies have the Fermi level at the method's own valence edge, and exchange atoms with solid Br₂. They leave out what the glass itself gained, where undoing the defect shows a gain.", "charges_tried": ["+1", "0", "−1"], "sites": 6, "levels": [{"charges": "+1/0", "above_valence_edge_in_hse06_ev": {"mean": 1.79, "standard_deviation": 0.3, "sites": 6}, "below_conduction_edge_in_hse06_ev": {"mean": 5.7, "standard_deviation": 0.31, "sites": 6}, "above_valence_edge_by_site_in_hse06_ev": [1.55, 2.26, 1.6, 2.05, 1.75, 1.54], "above_valence_edge_in_r2scan_ev": {"mean": 0.84, "standard_deviation": 0.27, "sites": 6}}, {"charges": "0/−1", "above_valence_edge_in_hse06_ev": {"mean": 3.98, "standard_deviation": 0.19, "sites": 6}, "below_conduction_edge_in_hse06_ev": {"mean": 3.51, "standard_deviation": 0.15, "sites": 6}, "above_valence_edge_by_site_in_hse06_ev": [4.26, 3.96, 3.95, 3.86, 3.73, 4.12], "above_valence_edge_in_r2scan_ev": {"mean": 3.04, "standard_deviation": 0.14, "sites": 6}}], "vertical_levels": [{"from_charge": "+1", "to_charge": "0", "above_valence_edge_in_hse06_ev": {"mean": 5.01, "standard_deviation": 0.92, "sites": 6}, "below_conduction_edge_in_hse06_ev": {"mean": 2.48, "standard_deviation": 0.93, "sites": 6}, "above_valence_edge_by_site_in_hse06_ev": [4.55, 5.11, 4.54, 6.83, 4.48, 4.57]}, {"from_charge": "0", "to_charge": "+1", "above_valence_edge_in_hse06_ev": {"mean": -0.11, "standard_deviation": 0.08, "sites": 4}, "below_conduction_edge_in_hse06_ev": {"mean": 7.59, "standard_deviation": 0.08, "sites": 4}, "above_valence_edge_by_site_in_hse06_ev": [null, -0.03, -0.15, -0.21, -0.05, null], "notes_on_hse06": ["At 2 of the 6 sites there is no value, as a carrier lay away from the defect, the orbital nearest the gap wasn't the defect's, the changed state wasn't found on it, or a calculation failed. The mean leaves such sites out.", "At 4 of the 6 sites it lies within the valence band."]}, {"from_charge": "0", "to_charge": "−1", "above_valence_edge_in_hse06_ev": {"mean": 5.12, "standard_deviation": 0.1, "sites": 6}, "below_conduction_edge_in_hse06_ev": {"mean": 2.38, "standard_deviation": 0.1, "sites": 6}, "above_valence_edge_by_site_in_hse06_ev": [5.13, 5.22, 5.0, 5.02, 5.23, 5.11]}, {"from_charge": "−1", "to_charge": "0", "above_valence_edge_in_hse06_ev": {"mean": 2.51, "standard_deviation": 0.54, "sites": 6}, "below_conduction_edge_in_hse06_ev": {"mean": 4.99, "standard_deviation": 0.5, "sites": 6}, "above_valence_edge_by_site_in_hse06_ev": [3.46, 2.82, 2.28, 2.2, 1.98, 2.3]}], "u_by_charge_in_hse06_ev": {"0": {"mean": 2.19, "standard_deviation": 0.42, "sites": 6}}, "states_in_hse06": [{"charge": "+1", "sites_by_where_its_carriers_lie": {"on or beside the defect": 6}, "sites_where_it_is_the_lowest_of_the_charges_tried_somewhere_in_the_gap": 6, "sites_by_unpaired_electrons": {"0": 6}, "sites_with_a_new_bond_between_anions": {"Br–O": 6}, "bonds_of_the_added_Br": {"O": {"mean_number": 1.2, "mean_length_angstrom": 1.93}}, "formation_energy_in_r2scan_ev": {"mean": 0.32, "standard_deviation": 0.19, "sites": 6}}, {"charge": "0", "sites_by_where_its_carriers_lie": {"on or beside the defect": 6}, "sites_where_it_is_the_lowest_of_the_charges_tried_somewhere_in_the_gap": 6, "sites_by_unpaired_electrons": {"1": 6}, "sites_by_element_with_most_spin": {"Br": 6}, "spin_on_the_added_Br_where_the_state_has_unpaired_electrons": {"mean": 0.88, "standard_deviation": 0.05, "sites": 6}, "formation_energy_in_r2scan_ev": {"mean": 1.15, "standard_deviation": 0.1, "sites": 6}}, {"charge": "−1", "sites_where_it_is_the_lowest_of_the_charges_tried_somewhere_in_the_gap": 6, "sites_by_unpaired_electrons": {"0": 6}, "bonds_of_the_added_Br": {"Si": {"mean_number": 0.7, "mean_length_angstrom": 2.46}}, "formation_energy_in_r2scan_ev": {"mean": 4.2, "standard_deviation": 0.15, "sites": 6}}], "film": {"cells": 6, "atoms_in_a_cell": {"O": 72, "Si": 36}, "atoms_of_all_its_cells_by_number_of_bonds_in_r2scan": {"O": {"2": 432}, "Si": {"4": 216}}, "density_in_r2scan_rvv10_g_per_cm3": 2.26, "static_dielectric_constant_in_r2scan": 3.8, "electronic_dielectric_constant_in_r2scan": 2.14, "gap_in_hse06_ev": 7.49, "gap_in_r2scan_ev": 6.37, "cells_found_to_trap_one_hole_stably_with_nothing_added_in_hse06": "2 of 6", "cells_found_to_trap_one_electron_stably_with_nothing_added_in_hse06": "1 of 6"}, "notes_on_the_results": {"warnings": ["HSE06 often shares a hole between two O in silica, as at five of our six sites of Al there, where spin resonance finds it on one."]}, "run_times": ["a batch of r²SCAN relaxations in our DFT code, 116 runs (108 to 109 atoms): 13 to 1,178 s each on 16 vCPUs (AMD EPYC, Intel Xeon).", "a batch of r²SCAN single points in our DFT code, 6 runs (108 atoms): 9 to 12 s each on 16 vCPUs (AMD EPYC).", "a batch of HSE06 relaxations in our DFT code, 34 runs (108 to 109 atoms): 49 to 673 s each on 16 vCPUs (AMD EPYC).", "a batch of HSE06 single points in our DFT code, 12 runs (108 to 109 atoms): 28 to 7,335 s each on 16 vCPUs (AMD EPYC, Intel Xeon)."]}